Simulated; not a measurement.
{"formula": "Nb6SbTe", "space_group": "Pm-3", "property": "surface energy and work function", "of": {"face": "(1 1 0)", "terminations": ["SbTe, with 2 Nb at 0.93 Å beneath it as cut", "2 Nb, with 2 Nb at 0.93 Å and 2 Nb at 1.86 Å beneath it as cut"]}, "method": {"name": "r²SCAN on a slab", "program": "dft", "known_error": "In our r²SCAN tests, work functions were 0.2 eV too low on average and up to 0.7 (37 faces of 16 crystals), and five elements' mean surface energies within 21% of measurement; compounds' are untested."}, "notes": ["The surface stress is rough: in our test on one face of a metal, it went from 0.8 to 1.9 N/m with the mesh and the thickness.", "The cut breaks 25.4 Nb–Nb (2.64 to 3.23 Å), 15.3 Nb–Sb (2.95 Å) and 15.3 Nb–Te (2.95 Å) bonds per nm², for the two new faces together.", "The slab's two sides differ, so its energy and stress are their means, and any pair of numbers is in the order of the terminations.", "The slab is bare and stoichiometric. A learned potential (PET-OMat) chose its cut and starting positions, from which r²SCAN relaxed it, with its middle held. A reconstruction may have been missed, and no other thickness was tried.", "The values leave out spin–orbit coupling."], "structure": {"cell": {"a": 5.272}, "sites": [["Nb", "6f", 0.2501, 0, 0.5], ["Sb", "1a", 0, 0, 0], ["Te", "1b", 0.5, 0.5, 0.5]], "relaxed_in": "r²SCAN", "starting_structure": "a guess, made by putting other elements into another crystal's structure, and relaxing or resizing it with learned potentials", "slab": {"atoms": 24, "thickness_A": 11.2, "surface_cell": {"a": 5.27, "b": 7.46, "gamma": 90.0}}}, "values": {"mean_surface_energy_J_per_m2": 1.89, "work_function_eV": [4.24, 3.55], "mean_tensile_surface_stress_averaged_over_directions_N_per_m": 2.6, "outer_atoms_move_out_from_slab_middle_A": [{"Sb": -0.07, "Te": -0.05}, {"Nb": -0.17}]}, "ground_state": {"method": "r²SCAN", "program": "dft", "energy_above_hull_meV_per_atom": 1, "magnetic_order": "none"}, "notes_on_the_results": {"notes": ["Another cut of this face gives 1.9 J/m², as the mean of its two sides.", "Another cut of this face gives 1.91 J/m²."]}, "run_times": {"this_property": ["The learned potential PET-OMat, first guess at the structure, which DFT may not use (8 atoms): 13 s on 4 vCPUs (AMD EPYC).", "The learned potential PET-OMat, screening and relaxations of candidate slabs, 3 runs (at most 112 atoms): from 53 s (1 face) to 2.4 min (9 faces) on 16 vCPUs (AMD EPYC), summing to 4.7 min.", "r²SCAN relaxation in a fixed cell, 8 runs (cell with vacuum): from 19 s (32 atoms, 25 k-points, 6 steps) to 3.4 min (48 atoms, 28 k-points, 7 steps) on 16 vCPUs, summing to 10 min.", "r²SCAN single point, 13 runs: from 25 s (16 atoms, 792 k-points) to 3.8 min (64 atoms, 40 k-points, cell with vacuum) on 16 vCPUs, summing to 18 min.", "r²SCAN single point, 3 runs (8 atoms): from 60 s (1,573 k-points) to 3.0 min (1,408 k-points) on 4 vCPUs (Intel Xeon), summing to 5.8 min.", "Together these used 9.2 vCPU-hours.", "These runs were for 8 cuts of its faces together."]}}